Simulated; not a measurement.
{"material": "amorphous SiO₂/largely crystalline HfO₂ with an oxide layer of 75% Mo and 25% Pb", "family": "dipole layers between amorphous silica and largely crystalline hafnia", "design": {"dopant": "Mo", "codopant": "Pb", "share": 25}, "added_cations_1e14_per_cm2": {"Mo": 5.44, "Pb": 1.81}, "method": "Learned potentials made this structure. NEP89 quenched the two films, and PET-MAD relaxed them, and then, with every mass set to 25 u, melted the middle of the stack at 5000 K, held it at 3200 K for 4.5 ps, cooled it to 1400 K in 9 ps and then to 100 K, and relaxed it. r²SCAN at 500 eV (PAW, Γ point, dipole correction) then relaxed it for up to 12 steps, towards 0.12 eV/Å. Atoms tagged 0 stayed where the potentials put them, and those tagged 2 moved as one body. The undoped stacks' and crystalline oxides' values were calculated beforehand in the DFT code, with the same PAW files. A threshold shift is the vacuum step of a blank, which is the same stack with a layer of HfO₂, less this stack's.", "check_against_measurements": "This method missed its check: for six elements, differences between mean shifts were 0.32 V off, where 0.25 was allowed and predicting no change gives 0.44. That supports a large change's direction, and not its size. The other quantities are unchecked. No measured shift was compared for Mo. No measured shift was compared for Pb.", "limits": "There is no silicon channel, gate metal or fixed charge, and the layer was put at the interface by hand. The potentials have no explicit long-range electrostatics. PET-MAD's energies favour large dipoles more than r²SCAN's do, so it probably exaggerates differences between layers. The slab's free faces can set its gap. The melt's height is fixed by an assumed volume for each oxide, which the added thickness mostly repeats.", "note": "This is one small glass. Its step scatters from glass to glass by 0.6 to 1.2 V, depending on the layer, so only the mean of many is a prediction. A state's shares are as the DFT code divides it among the atoms, and another division would give other shares.", "zero_of_the_shifts": "The blank only adds HfO₂ to HfO₂, which should shift nothing, yet its vacuum step lies 0.26 ± 0.05 V from that of the stack with no layer, for an unknown cause. So the zero of these shifts is unsure by about that much, and those from the blank were mostly more negative than the measured ones.", "threshold_shift_of_all_cells_V": {"mean": -0.467, "standard_error": 0.072, "cells": 124, "mean_from_the_stack_with_no_layer": -0.209}, "r2SCAN": {"vacuum_step_hafnia_less_silica_eV": -1.654, "slab_gap_eV": 2.714, "highest_filled_state_shares": {"O": 0.95, "Si": 0.0, "Hf": 0.05, "Mo": 0.01, "Pb": 0.0}, "lowest_empty_state_shares": {"O": 0.36, "Si": 0.01, "Hf": 0.03, "Mo": 0.6, "Pb": 0.01}, "threshold_shift_V": 0.563, "largest_force_left_eV_per_angstrom": 1.357, "dopants": {"Mo": {"effective_coordination_number": 4.15, "oxygen_bond_angstrom": 1.797, "share_of_its_oxygens_on_Si": 0.19, "share_of_its_oxygens_on_Hf": 0.56}, "Pb": {"effective_coordination_number": 3.78, "oxygen_bond_angstrom": 2.408, "share_of_its_oxygens_on_Si": 0.0, "share_of_its_oxygens_on_Hf": 0.75}}, "Si_O_Si_bridges": 44, "oxygens_on_one_Si": 8, "O_O_bonds": 0}, "structure_from_the_learned_potentials": {"cell_angstrom": [10.5, 10.5, 31.0], "elements": "O O O Si O O Si Si O O O O O O Si O O Si Si O O O Si O O Si Si Si Si O O O Si Si O O O O O O O O O Si O Si O O O O O O Si Si Si O Si O Si O Si O O Si O Si Si O O O O O O O Hf Hf O O O Hf O O O Hf O Hf Hf O O O O Hf O Hf O O Hf O Hf O Hf O O Hf O Hf O O O O O O Hf O O O O Hf Hf Hf O O O O O Hf O Hf O O O Hf Hf Hf O O Hf O Hf O O O O O O O O O O Mo O O Pb O O O O O O O O Mo O O O Mo Mo Mo O Mo Pb O", "tags": "0101010001001100011110011111000000101000011100110011001110000000111100112121111221111222211111112111122221221222211122112221111212112112212211211111111111111111111111111111", "positions_angstrom": [[1.491, 1.993, 9.012], [2.117, 4.215, 10.43], [9.067, 2.102, 5.506], [6.027, 9.524, 10.955], [9.126, 8.83, 7.664], [7.187, 0.798, 14.931], [10.117, 4.784, 8.388], [3.852, 3.66, 6.675], [1.049, 8.034, 7.73], [5.128, 8.367, 10.359], [8.272, 7.332, 5.663], [5.706, 0.946, 8.233], [7.694, 1.774, 10.213], [0.175, 10.186, 9.102], [5.2, 6.271, 7.29], [8.322, 10.027, 5.468], [3.523, 3.583, 8.235], [0.836, 0.85, 9.978], [7.596, 9.861, 15.597], [0.659, 3.59, 12.506], [8.978, 7.621, 12.33], [2.605, 4.09, 5.763], [10.39, 8.672, 8.666], [2.003, 0.121, 10.83], [0.602, 6.067, 11.793], [8.705, 1.343, 11.455], [8.239, 9.004, 12.749], [0.736, 4.566, 11.198], [1.323, 4.971, 6.137], [8.034, 4.657, 5.86], [4.728, 7.453, 6.284], [4.507, 6.543, 8.737], [7.152, 0.854, 8.984], [3.943, 8.838, 6.58], [2.662, 8.041, 10.451], [4.949, 4.838, 6.585], [10.108, 4.565, 9.99], [9.481, 3.463, 7.684], [6.614, 1.457, 5.787], [8.233, 0.871, 7.765], [0.058, 4.29, 5.398], [7.059, 9.91, 9.757], [5.192, 0.336, 11.388], [3.923, 7.921, 9.416], [1.112, 4.947, 7.765], [1.286, 8.006, 6.118], [10.215, 1.596, 10.895], [3.888, 2.32, 10.334], [4.82, 10.1, 6.153], [6.773, 6.34, 7.551], [8.181, 2.136, 12.766], [10.098, 7.694, 9.91], [9.26, 3.594, 6.067], [5.319, 1.043, 6.643], [2.713, 3.026, 9.491], [3.04, 9.386, 12.901], [4.457, 1.747, 11.704], [9.29, 6.03, 7.748], [9.034, 8.709, 6.039], [0.013, 8.662, 5.39], [8.076, 6.075, 6.667], [2.578, 8.879, 5.729], [1.52, 6.485, 5.64], [8.101, 0.973, 6.142], [6.701, 8.904, 12.292], [2.204, 9.178, 11.573], [10.354, 7.463, 11.491], [0.753, 8.658, 12.076], [3.565, 8.89, 8.159], [4.25, 2.17, 6.247], [3.307, 1.643, 12.808], [8.802, 10.286, 11.938], [6.923, 5.426, 24.904], [2.786, 8.859, 15.751], [4.211, 5.663, 25.004], [4.816, 9.146, 21.299], [0.786, 9.885, 17.296], [4.048, 2.13, 20.164], [2.458, 4.02, 21.698], [4.327, 1.76, 25.043], [8.235, 0.312, 25.046], [3.385, 9.451, 19.985], [8.07, 7.217, 20.522], [7.248, 0.577, 18.441], [8.71, 0.576, 20.021], [6.992, 7.354, 24.217], [1.428, 3.619, 23.434], [5.289, 7.376, 25.437], [0.008, 3.544, 25.023], [8.98, 4.452, 19.698], [1.897, 7.824, 18.814], [10.485, 0.517, 18.775], [2.635, 5.912, 16.923], [3.27, 0.329, 14.299], [8.317, 1.386, 22.651], [1.243, 10.286, 21.626], [9.585, 9.134, 24.839], [8.96, 2.025, 17.93], [3.894, 5.614, 21.378], [8.126, 4.003, 22.04], [8.83, 2.447, 20.979], [8.051, 8.112, 25.61], [8.338, 6.236, 23.073], [9.201, 5.163, 24.597], [5.718, 2.01, 23.61], [2.108, 3.143, 19.679], [2.741, 2.17, 23.962], [4.921, 5.45, 23.189], [4.458, 8.493, 17.616], [2.356, 5.076, 24.441], [3.005, 0.052, 25.203], [8.51, 9.067, 23.128], [6.413, 3.932, 23.455], [6.988, 2.376, 19.917], [3.539, 9.673, 22.84], [0.275, 4.338, 17.406], [10.284, 6.823, 25.083], [4.2, 8.99, 24.673], [8.417, 9.152, 20.888], [2.761, 9.791, 17.91], [4.658, 3.711, 25.518], [5.519, 0.071, 25.163], [8.046, 3.35, 24.502], [5.527, 3.653, 18.026], [0.044, 7.351, 21.656], [9.226, 5.831, 21.334], [4.791, 6.838, 15.105], [9.412, 1.855, 24.38], [1.284, 5.145, 19.521], [0.233, 0.406, 24.991], [6.536, 10.24, 21.486], [4.236, 2.38, 16.773], [6.855, 0.17, 23.538], [1.45, 8.557, 20.769], [1.194, 0.86, 14.23], [2.904, 7.404, 24.899], [1.714, 0.274, 23.47], [6.555, 8.753, 16.169], [1.32, 6.881, 23.692], [5.825, 8.824, 23.27], [0.316, 1.993, 22.863], [0.075, 5.147, 22.973], [0.862, 8.85, 23.806], [3.951, 4.708, 19.639], [8.446, 9.154, 14.373], [3.239, 0.692, 16.449], [4.934, 2.012, 14.845], [7.028, 3.713, 14.702], [0.003, 6.927, 17.098], [1.01, 2.677, 14.16], [8.039, 4.716, 17.059], [5.087, 7.233, 20.797], [0.453, 8.581, 15.472], [4.957, 9.711, 14.528], [8.396, 10.254, 16.963], [1.904, 0.878, 19.001], [10.156, 2.998, 15.12], [5.656, 4.177, 21.353], [6.995, 9.256, 19.264], [0.162, 2.42, 19.995], [2.778, 3.105, 17.86], [9.195, 3.869, 17.939], [2.402, 3.215, 15.044], [10.21, 9.217, 19.784], [2.573, 7.076, 21.947], [6.609, 2.3, 13.938], [5.323, 3.263, 19.754], [4.649, 8.392, 15.73], [5.625, 2.693, 12.385], [1.368, 6.218, 17.992], [6.3, 7.212, 18.62], [5.5, 1.118, 17.796]]}, "structure_after_r2SCAN": {"cell_angstrom": [10.5, 10.5, 31.0], "elements": "O O O Si O O Si Si O O O O O O Si O O Si Si O O O Si O O Si Si Si Si O O O Si Si O O O O O O O O O Si O Si O O O O O O Si Si Si O Si O Si O Si O O Si O Si Si O O O O O O O Hf Hf O O O Hf O O O Hf O Hf Hf O O O O Hf O Hf O O Hf O Hf O Hf O O Hf O Hf O O O O O O Hf O O O O Hf Hf Hf O O O O O Hf O Hf O O O Hf Hf Hf O O Hf O Hf O O O O O O O O O O Mo O O Pb O O O O O O O O Mo O O O Mo Mo Mo O Mo Pb O", "tags": "0101010001001100011110011111000000101000011100110011001110000000111100112121111221111222211111112111122221221222211122112221111212112112212211211111111111111111111111111111", "positions_angstrom": [[1.491, 1.993, 9.012], [2.091, 4.228, 10.421], [9.067, 2.102, 5.506], [6.032, 9.563, 10.954], [9.126, 8.83, 7.664], [7.37, 1.308, 14.908], [10.117, 4.784, 8.388], [3.852, 3.66, 6.675], [1.049, 8.034, 7.73], [5.06, 8.44, 10.389], [8.272, 7.332, 5.663], [5.706, 0.946, 8.233], [7.719, 1.802, 10.168], [0.193, 10.178, 9.106], [5.2, 6.271, 7.29], [8.322, 10.027, 5.468], [3.523, 3.583, 8.235], [0.866, 0.84, 9.962], [7.802, 10.37, 15.483], [0.59, 3.663, 12.481], [8.996, 7.707, 12.405], [2.605, 4.09, 5.763], [10.39, 8.672, 8.666], [2.049, 0.115, 10.803], [0.584, 6.116, 11.772], [8.759, 1.41, 11.389], [8.254, 9.119, 12.722], [0.713, 4.621, 11.166], [1.323, 4.971, 6.137], [8.034, 4.657, 5.86], [4.728, 7.453, 6.284], [4.507, 6.543, 8.737], [7.152, 0.854, 8.984], [3.943, 8.838, 6.58], [2.604, 7.98, 10.369], [4.949, 4.838, 6.585], [10.08, 4.594, 9.987], [9.481, 3.463, 7.684], [6.614, 1.457, 5.787], [8.233, 0.871, 7.765], [0.058, 4.29, 5.398], [7.063, 9.904, 9.744], [5.289, 0.431, 11.363], [3.92, 7.915, 9.402], [1.112, 4.947, 7.765], [1.286, 8.006, 6.118], [10.28, 1.623, 10.867], [3.881, 2.352, 10.344], [4.82, 10.1, 6.153], [6.773, 6.34, 7.551], [8.343, 2.278, 12.66], [10.046, 7.72, 9.921], [9.26, 3.594, 6.067], [5.319, 1.043, 6.643], [2.706, 3.037, 9.489], [3.124, 9.265, 12.752], [4.598, 1.857, 11.679], [9.29, 6.03, 7.748], [9.034, 8.709, 6.039], [0.013, 8.662, 5.39], [8.076, 6.075, 6.667], [2.578, 8.879, 5.729], [1.52, 6.485, 5.64], [8.101, 0.973, 6.142], [6.712, 8.95, 12.297], [2.209, 9.134, 11.471], [10.324, 7.511, 11.497], [0.758, 8.7, 12.043], [3.565, 8.89, 8.159], [4.25, 2.17, 6.247], [3.518, 1.736, 12.858], [8.809, 10.34, 11.834], [7.01, 5.879, 24.534], [2.926, 9.072, 15.541], [4.298, 6.116, 24.634], [4.91, 9.605, 20.905], [0.841, 10.058, 16.939], [3.866, 2.586, 19.924], [2.461, 4.461, 21.281], [4.414, 2.213, 24.674], [8.322, 0.764, 24.676], [3.379, 9.89, 19.678], [8.136, 7.644, 20.172], [7.037, 0.95, 18.16], [8.629, 0.938, 19.587], [7.079, 7.806, 23.848], [1.516, 4.072, 23.065], [5.376, 7.829, 25.067], [0.096, 3.996, 24.654], [8.79, 4.936, 19.319], [1.918, 8.127, 18.572], [10.325, 0.763, 18.259], [2.166, 6.442, 16.468], [3.139, 0.252, 14.101], [8.422, 1.833, 22.264], [1.294, 10.764, 21.259], [9.672, 9.586, 24.47], [8.571, 2.581, 17.609], [3.945, 6.013, 21.029], [8.126, 4.441, 21.664], [8.67, 2.857, 20.525], [8.138, 8.564, 25.241], [8.425, 6.689, 22.703], [9.288, 5.616, 24.228], [5.805, 2.462, 23.241], [1.931, 3.411, 19.394], [2.828, 2.622, 23.592], [5.008, 5.903, 22.82], [4.52, 8.893, 17.48], [2.444, 5.528, 24.071], [3.092, 0.505, 24.834], [8.597, 9.519, 22.759], [6.5, 4.384, 23.086], [6.807, 2.67, 19.602], [3.624, 10.104, 22.46], [0.097, 4.742, 17.049], [10.371, 7.276, 24.714], [4.287, 9.442, 24.304], [8.456, 9.581, 20.56], [2.768, 10.176, 17.633], [4.745, 4.163, 25.149], [5.606, 0.523, 24.794], [8.133, 3.803, 24.132], [5.474, 3.979, 17.631], [0.074, 7.798, 21.315], [9.31, 6.233, 20.969], [5.247, 7.285, 15.127], [9.499, 2.308, 24.011], [1.096, 5.473, 19.279], [0.32, 0.858, 24.621], [6.585, 10.756, 21.158], [4.085, 2.783, 16.472], [6.942, 0.623, 23.168], [1.494, 9.009, 20.472], [1.126, 0.918, 13.993], [2.991, 7.856, 24.53], [1.801, 0.726, 23.1], [6.649, 9.5, 16.235], [1.408, 7.333, 23.322], [5.912, 9.277, 22.901], [0.452, 2.425, 22.548], [0.143, 5.583, 22.593], [0.95, 9.302, 23.437], [4.099, 5.256, 19.23], [8.502, 9.452, 14.324], [3.255, 0.995, 16.114], [5.291, 2.874, 14.845], [7.432, 4.3, 14.178], [-0.282, 7.352, 17.236], [0.938, 2.722, 14.074], [7.891, 5.325, 16.698], [5.135, 7.662, 20.5], [0.601, 8.499, 15.3], [5.039, 10.136, 14.388], [8.674, 10.698, 16.839], [1.758, 1.269, 18.541], [10.121, 2.938, 15.11], [5.611, 4.516, 20.984], [6.865, 9.631, 19.04], [-0.02, 2.836, 19.618], [2.705, 3.622, 17.644], [8.981, 4.369, 17.568], [2.353, 3.334, 14.899], [10.231, 9.631, 19.456], [2.613, 7.486, 21.589], [6.801, 2.803, 13.798], [5.17, 3.64, 19.366], [4.874, 8.831, 15.669], [5.779, 2.869, 12.213], [1.165, 6.596, 17.814], [6.365, 7.448, 18.476], [5.21, 1.481, 17.706]]}, "run_times": ["melt and quench of 2 cells with the learned potential PET-MAD, 64 runs (172 atoms): 2,298 to 9,386 s each on 4 vCPUs (AMD EPYC, Intel Xeon).", "r²SCAN relaxation, 128 runs (172 atoms): 112 to 1,208 s each on 16 vCPUs (AMD EPYC, Intel Xeon).", "HSE06 single point, 4 runs (172 atoms): 526 to 946 s each on 16 vCPUs (AMD EPYC, Intel Xeon)."]}